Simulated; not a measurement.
{"formula": "Rb2BiCo3F12", "space_group": "C2/m", "property": "Bader charges", "method": {"name": "r²SCAN+U (U = 2.3 eV on Co), with Bader's analysis of the density", "program": "our DFT code", "known_error": "In our tests on over 100 crystals, our DFT code's and VASP's mean charges of an element differed by 0.01 e in the median, and by about 0.3 e at most, in perchlorates, where our DFT code's match a calculation with all the electrons."}, "notes": ["Sites are numbered by element in the order of the structure's list, and are given only where an element's atoms differ by 0.05 e or more.", "A Bader charge is not an oxidation state: in a salt it's usually smaller, and in an alloy it also counts how the atoms share the space.", "Our own script averages the atoms' charges, and gives any maximum of the density on a bond between two like atoms of a non-metal or metalloid to those atoms.", "The values leave out spin–orbit coupling.", "The remaining notes are on the crystal's structure and ground state.", "In our tests on five chlorides and bromides, the gap in r²SCAN with a U was up to 1.5 eV too narrow. We have tested no fluoride, whose gap may be several eV too narrow.", "r²SCAN+U can choose the wrong magnetic order, or give one to a crystal that really has none.", "With a U, an order of the d orbitals can distort a crystal far more than it really does."], "caution": "The crystal's structure or ground state is in some doubt; see the notes after the results.", "values": {"mean_charges_e": {"Rb": 0.94, "Bi": 2.25, "Co": 1.7, "F": -0.77}, "charges_of_unlike_sites_e": {"Co1": 1.97, "Co2": 1.57}, "mean_basin_volumes_Å3": {"Rb": 29.0, "Bi": 17.3, "Co": 8.4, "F": 15.2}}, "structure": {"cell": {"a": 12.751, "b": 7.448, "c": 7.241, "beta": 123.83}, "sites": [["Rb", "4i", 0.3848, 0, 0.6012], ["Bi", "2a", 0, 0, 0], ["Co", "2c", 0, 0, 0.5], ["Co", "4e", 0.25, 0.25, 0], ["F", "4i", 0.1098, 0, 0.3909], ["F", "4i", 0.3062, 0, 0.1075], ["F", "8j", 0.0899, 0.1856, 0.707], ["F", "8j", 0.1393, 0.2328, 0.1227]], "relaxed_in": "r²SCAN+U (U = 2.3 eV on Co)", "starting_structure": "a calculated one from the Alexandria database"}, "ground_state": {"method": "r²SCAN+U", "program": "our DFT code", "energy_above_hull_meV_per_atom": 48, "magnetic_order": "ferrimagnetic", "kind_of_order_is_decided_in_this_method": false}, "notes_on_the_results": {"notes": ["The remaining notes are on the crystal's structure and ground state.", "The crystal's relaxation began in space group R-3m with 18 atoms in the primitive cell, and didn't keep that symmetry.", "The magnetic order is undecided, since the lowest states are too close to rank with confidence."]}, "run_times": {"this_property": ["Our DFT code, r²SCAN+U single point with Bader charges (18 atoms, 5×5×5 k-mesh, spin-polarised): 41 s on 16 vCPUs (Intel Xeon)."]}}